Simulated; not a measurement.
{"formula": "C8H10N2O3", "space_group": "Cc", "property": "refractive index and optical absorption", "method": {"name": "r²SCAN+rVV10 by independent particles, moved to HSE06's gap, without excitons, local fields, phonons or spin–orbit coupling", "program": "dft", "known_error": "In our tests on three crystals of molecules or rare-gas atoms the refractive index was 6 to 9% too high, partly because their relaxed cells are denser than the measured ones."}, "notes": ["Local fields, which are strong in a molecule or a molecular ion, would lower the index most along its bonds, and can halve the birefringence, though they hardly changed a carbonate's.", "The onsets rest on HSE06's gap, which is too narrow in such crystals, and leave out excitons, which lower a real edge and so take back much of that error, or reverse it. In our two tests, that gap lay 0.3 and 0.4 eV above the measured edge of absorption.", "Coordinates of k are in the reciprocal axes of the conventional cell.", "The remaining notes are on the crystal's structure and ground state.", "In a crystal of molecules, the gap in r²SCAN+rVV10 was typically 35 to 45% narrower than by G₀W₀ in our tests."], "values": {"refractive_index_at_long_wavelengths": 1.77, "electronic_permittivity": 3.12, "refractive_index_at_589_nm": 1.85, "refractive_index_at_589_nm_by_polarisation": {"along b": 1.65, "at 3° from c": 1.68, "nearly perpendicular to the bc plane": 2.17}, "birefringence_at_long_wavelengths": 0.389, "birefringence_at_589_nm": 0.515, "abbe_number": 10, "onset_of_direct_absorption_at_1_per_μm_eV": 3.6, "onset_above_band_gap_eV": 0.0, "onset_of_direct_absorption_at_10_per_μm_eV": 3.64, "direct_absorption_at_589_nm_per_μm": 0, "efficiency_of_an_ideal_solar_cell_0.5_μm_thick_by_direct_absorption_percent": 0.9}, "structure": {"cell": {"a": 13.727, "b": 8.477, "c": 8.012, "beta": 116.4}, "sites": [["C", "4a", 0, 0.0879, 0], ["C", "4a", 0.0083, 0.4231, 0.4257], ["C", "4a", 0.0742, 0.3137, 0.5848], ["C", "4a", 0.1081, 0.1166, 0.0255], ["C", "4a", 0.1907, 0.2035, 0.1573], ["C", "4a", 0.2494, 0.0864, 0.9702], ["C", "4a", 0.2575, 0.3986, 0.7152], ["C", "4a", 0.2822, 0.1833, 0.1209], ["H", "4a", 0.0273, 0.2691, 0.6545], ["H", "4a", 0.0578, 0.4685, 0.3612], ["H", "4a", 0.1063, 0.2143, 0.539], ["H", "4a", 0.1863, 0.2683, 0.2696], ["H", "4a", 0.2887, 0.0386, 0.8911], ["H", "4a", 0.3145, 0.4645, 0.4543], ["H", "4a", 0.3619, 0.2349, 0.1955], ["H", "4a", 0.4391, 0.1412, 0.8205], ["H", "4a", 0.4779, 0.3604, 0.6034], ["H", "4a", 0.4776, -0.023, 0.9744], ["O", "4a", 0.1437, 0.0449, 0.9099], ["O", "4a", 0.1643, 0.3972, 0.7303], ["O", "4a", 0.2712, 0.3352, 0.5898], ["N", "4a", 0.3347, 0.4792, 0.8602], ["N", "4a", 0.434, 0.4995, 0.3652]], "relaxed_in": "r²SCAN+rVV10", "starting_structure": "a measured one from the Crystallography Open Database"}, "ground_state": {"method": "r²SCAN+rVV10", "program": "dft", "energy_above_hull_meV_per_atom": 275, "magnetic_order": "none"}, "notes_on_the_results": {"notes": ["Every transition is moved up by 0.78 eV, which makes the least direct gap 3.60 eV, as in HSE06. That is also its band gap.", "The transition across r²SCAN+rVV10's least direct gap, at the zone-boundary point k = (1, 0, 0), is allowed: its Kane energy 2|p|²/m is 1.72 eV, as a mean over polarisations.", "Some polarisation reaches 1 per μm at 3.60 eV, and at 3.81 eV all of them do, a spread of 0.21 eV. The first polarisation lies perpendicular to the bc plane and the last at 3° from c, 86° apart.", "Up to 11 eV, the mean ε₂, smoothed by 0.1 eV, has 5 peaks, of which the lowest in energy and the most prominent are 9.5 at 3.9 eV, 1.6 at 5.5 eV, 2.6 at 6.0 eV and 1.5 at 9.3 eV.", "The remaining notes are on the crystal's structure and ground state.", "Its volume ends 11% smaller and its cell's b ends 9% shorter than in the measured structure from which it began. The calculation leaves out thermal and zero-point expansion."]}, "run_times": {"this_property": ["HSE06 single point with band energies (46 atoms, 3×3×3 k-mesh, bands at 5 k-points): 32 s on 16 vCPUs (AMD EPYC).", "r²SCAN+rVV10 single point with independent-particle optics (46 atoms, 48 k-points, 12-point k-mesh for the optics, 176 bands, k·p interpolation between the k-points): 45 s on 16 vCPUs (Intel Xeon).", "r²SCAN+rVV10 single point with independent-particle optics (46 atoms, 48 k-points, 1 k-point for the optics, 63 empty bands): 29 s on 16 vCPUs (AMD EPYC).", "Together these used 28 vCPU-minutes."]}}